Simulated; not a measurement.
{"formula": "Tl2HgCl2F2", "space_group": "I4/mmm", "property": "spin–orbit splittings at the band edges", "method": {"name": "r²SCAN with spin–orbit coupling", "program": "dft", "known_error": "In our tests on 11 semiconductors with no atom heavier than tellurium, r²SCAN's split-off energies were typically 5% under the measured ones (in Carrier and Wei, arXiv:cond-mat/0403409), while its gaps are usually too narrow, and its spin splittings have had only one test against measurement (Sakano et al., arXiv:1205.3005)."}, "notes": ["The bands, and so the gap, were made self-consistent with spin–orbit coupling, with no atom moved.", "The crystal has an inversion, which with time reversal keeps every level twofold, so no band's spins are split.", "Coordinates of k are in the reciprocal axes of the conventional cell.", "The remaining notes are on the crystal's structure and ground state.", "Without spin–orbit coupling, the gap in r²SCAN+rVV10 of a halide of Tl or Pb is typically about 10% too narrow."], "values": {"r²SCAN_gap_without_the_coupling_eV": 2.28, "r²SCAN_gap_with_the_coupling_eV": 2.19, "valence_top_at": "zone-boundary point k = (0.5, 0, 0.5)", "conduction_bottom_at": "zone-boundary point k = (0, 0, 1)", "valence_spin_splitting_meV": 0, "valence_spin_splitting_coefficient_α_eV_Å": 0, "conduction_spin_splitting_meV": 0, "conduction_spin_splitting_coefficient_α_eV_Å": 0}, "structure": {"cell": {"a": 4.662, "c": 15.114}, "sites": [["Tl", "4e", 0, 0, 0.3773], ["Hg", "2a", 0, 0, 0], ["Cl", "4e", 0, 0, 0.1677], ["F", "4c", 0, 0.5, 0]], "relaxed_in": "r²SCAN+rVV10", "starting_structure": "a calculated one from the Alexandria database"}, "ground_state": {"method": "r²SCAN+rVV10", "program": "dft", "energy_above_hull_meV_per_atom": 11, "magnetic_order": "none"}, "notes_on_the_results": {"notes": ["Without the coupling, neither edge is a threefold level that lies clear of the other bands, so no split-off energy is given."]}, "run_times": {"this_property": ["r²SCAN single point, 2 runs (7 atoms): 4 s (75 k-points) and 6 s (243 k-points) on 4 vCPUs (AMD EPYC).", "r²SCAN single point with band energies, 3 runs (7 atoms, 75 k-points): from 4 s (bands at 10 k-points) to 7 s (bands at 56 k-points) on 4 vCPUs (AMD EPYC), summing to 16 s.", "r²SCAN+SOC single point with band energies (7 atoms, 75 k-points, with a search for the band edges over many further k-points): 9 s on 16 vCPUs (Intel Xeon).", "Together these used 4.1 vCPU-minutes."]}}